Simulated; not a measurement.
{"material": "amorphous La₆₀Ga₄₀ oxide", "nominal_atomic_percent": {"Ga": 16.0, "La": 24.0, "O": 60.0}, "how_its_cells_were_made": "The learned potential PET-MAD-S 1.6 cooled 6 melts of about 100 atoms (starting temperature 3300 to 3900 K) at 72 to 85 K/ps, with its pressure corrected to DFT's, to 45% of their starting temperature, and then to 300 K in a few ps. VASP, in r²SCAN+rVV10 without spin, then relaxed each glass's atoms and volume at 0 K. Springs kept the hot anions from pairing. So fast a quench leaves more disorder than a real glass has, and the composition may really crystallise or unmix.", "cells": 6, "density": {"method": "The volume that VASP's r²SCAN+rVV10 gave after the learned potential's quench.", "known_error": "It was 4% from the measured density (root mean square) in 45 oxide glasses and dense films.", "g_per_cm3": 5.89}, "thermal_conductivity": {"method": "Calculated by the harmonic theory of Allen and Feldman, in r²SCAN+rVV10 without spin, by our plane-wave PAW DFT code. That relaxed each cell's atoms again at its volume, to 0.003 eV/Å, and found its force constants by perturbation theory, at 500 eV and Γ. They were interpolated to 4×4×4 wavevectors, with the long-ranged forces of the Born charges. A mode's diffusivity sums its couplings to the others by the heat flux, and we gave that sum's delta function a Gaussian's standard deviation of 0.85 to 0.88 meV, which is four spacings of the lower half of the modes. The modes have Bose–Einstein statistics, and the structure is frozen at every temperature. Anharmonicity, the long free paths of sound waves, any electrons' heat and a film's interfaces are left out.", "known_error": "It usually reads low, and it failed its check on films. For about 55 bulk oxide glasses at room temperature, it gave a median 0.8 of the measured value, and 0.65 to 1.1 for eight in ten. About a quarter of those were measured as diffusivities, which we multiplied by our own heat capacities. For 19 oxide and nitride films the median was 0.8 too, but that range was 0.5 to 1.6, and it predicted the changes between one laboratory's films no better than assuming none. In–Zn and In–Ga–Zn oxides read 0.45 to 0.75, and no oxide of Hf or Zr could be checked. Other temperatures are nearly unchecked, and the cold values can be much lower still, as Si₃N₄'s was at 100 K.", "numerical_tests": "In tests on three to fourteen oxide cells each, other k-points, a higher cutoff or HSE06 moved the value at 300 K by under 2%. Twice the atoms moved Al₂O₃'s by 2%, and SiO₂'s by −1 ± 8%. VASP's force constants, with our own sum, agreed within 3% in two cells.", "cautions": ["Some of these results are doubtful; see the notes after them."], "at_300_k_w_per_m_k": 0.697, "its_standard_error_over_the_cells": 0.007, "by_cell_at_300_k_w_per_m_k": {"1": 0.667, "2": 0.703, "3": 0.719, "4": 0.702, "5": 0.702, "6": 0.691}, "thermal_diffusivity_at_300_k_mm2_per_s": 0.316, "by_temperature_w_per_m_k": {"100 K": 0.411, "150 K": 0.532, "200 K": 0.61, "250 K": 0.662, "300 K": 0.697, "400 K": 0.739, "500 K": 0.761, "600 K": 0.774}, "notes_on_the_results": {"cautions": ["In cells 1 and 3, some interpolated modes away from Γ are imaginary, and are left out."]}}, "minimum_thermal_conductivity": {"method": "Cahill and Pohl's formula, for comparison, with the speeds of sound from Voigt's averages of VASP's r²SCAN+rVV10 elastic constants. For those a learned potential proposed how the ions follow a strain.", "known_error": "For about 75 oxides and nitrides, the value at 300 K was a median 1.0 times the measured one, and 0.7 to 1.6 for eight in ten. Such cells' Young's moduli average about a fifth under the measured ones, so the speeds are probably a tenth low.", "longitudinal_and_transverse_speeds_km_per_s": [4.57, 2.3], "at_300_k_w_per_m_k": 0.76, "at_high_temperature_w_per_m_k": 0.83}, "thermodynamics": {"method": "Our harmonic sums over the same r²SCAN+rVV10 modes of our DFT code, at constant volume.", "known_error": "They weren't checked against measurements. They leave out anharmonicity, expansion, the glass transition and the configurational entropy.", "heat_capacity_j_per_g_k": {"100 K": 0.185, "150 K": 0.259, "200 K": 0.312, "250 K": 0.349, "300 K": 0.375, "400 K": 0.406, "500 K": 0.424, "600 K": 0.434}, "vibrational_entropy_at_300_k_j_per_k_and_mole_of_atoms": 24.2, "zero_point_energy_mev_per_atom": 56.6}, "vibrations": {"method": "Our sums over the same harmonic r²SCAN+rVV10 modes and Allen–Feldman diffusivities of our DFT code, with the cells pooled. A participation ratio is 1 where all atoms share a mode's energy equally.", "known_error": "They weren't checked against measurements. In four cells of various glasses, VASP's wavenumbers agreed within about 5 cm⁻¹ (root mean square). So small a cell describes the lowest band poorly, and overstates a localised mode's participation ratio.", "columns": ["per cent of the modes", "their mean diffusivity in mm²/s", "per cent of the conductivity at 300 K", "their mean participation ratio at Γ", "per cent of the infrared intensity at Γ, by the Born charges of every cell"], "by_wavenumber_per_cm": {"0 to 50": [3.1, 0.718, 8.7, 0.22, 0.4], "50 to 100": [10.8, 0.468, 19.4, 0.26, 1.8], "100 to 150": [12.7, 0.374, 17.9, 0.34, 4.6], "150 to 200": [11.1, 0.299, 12.3, 0.41, 8.2], "200 to 250": [10.1, 0.243, 8.7, 0.42, 11.1], "250 to 300": [9.0, 0.247, 7.5, 0.36, 14.6], "300 to 350": [8.5, 0.266, 7.2, 0.33, 17.0], "350 to 400": [6.2, 0.26, 4.8, 0.28, 10.5], "400 to 450": [4.1, 0.29, 3.3, 0.28, 6.2], "450 to 500": [4.9, 0.268, 3.4, 0.27, 5.0], "500 to 550": [4.2, 0.226, 2.2, 0.2, 4.7], "550 to 600": [4.1, 0.195, 1.7, 0.17, 5.8], "600 to 650": [4.1, 0.211, 1.7, 0.16, 5.2], "650 to 700": [4.1, 0.136, 1.0, 0.12, 2.7], "700 to 750": [2.4, 0.065, 0.2, 0.05, 1.6], "750 to 800": [0.6, 0.032, 0.0, 0.03, 0.6], "800 to 850": [0.1, 0.02, 0.0, 0.03, 0.1]}}, "dielectric_response": {"method": "Perturbation theory in r²SCAN+rVV10 by our DFT code, on a shifted 2×2×2 mesh, with the ions' part from the harmonic modes at Γ. One soft mode can dominate that part in a cell, so these are medians over every cell.", "known_error": "These weren't themselves checked against measurements. In 356 oxide cells both constants were a median 2% above those of a method in VASP, whose static constant erred by about 25% against measured oxides. That one was 1.6 to 1.8 times too high for five of nine films with much La or Zr, and only 0.4 to 0.6 of the four highest measured constants, those of Nb₂O₅, SrTa₂O₆, LaLuO₃ and a bismuth borate.", "electronic_dielectric_constant": 3.97, "static_dielectric_constant": 20.8, "mean_born_charges_e": {"Ga": 2.76, "La": 4.06, "O": -2.36}}, "run_times": ["r²SCAN+rVV10 relaxation, perturbation theory with a field and Allen–Feldman sums in our DFT code, 6 runs (100 atoms): 628 to 821 s each on 16 vCPUs (AMD EPYC)."]}